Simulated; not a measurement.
{"formula": "Ti6Pd5Cu", "space_group": "Immm", "property": "magnetic ground state among collinear orders", "method": {"name": "r²SCAN", "program": "dft", "known_error": "On metals with no moment on V to Ni or in an f shell in our tests, it told rightly whether a magnet has a net moment or is an antiferromagnet in 4 of 7, gave moments to 7 of 18 that have no magnetic order, and made weak magnets' moments several times too large. Its competing phases and elements may have used any of our builds. Put on one zero, their energies agreed within 0.13 meV per atom in nine of ten, but about one magnetic run in fifty ended in another state."}, "notes": ["The moments are spins alone, and a site's is that within a sphere whose radius is about 0.4 of its atom's shortest bond.", "A label such as Ti1 counts that element's sites, in the structure's order.", "r²SCAN can give a metal moments that are too large, or that the real one lacks, and can choose the wrong order."], "caution": "Some of these results are doubtful; see the notes after them.", "values": {"magnetic_order": "antiferromagnetic", "kind_of_order_is_decided_in_this_method": true, "net_moment_μB_per_formula_unit": 0.0, "site_moments_μB": {"Ti1": [0.65, -0.65], "Ti2": [0.65, -0.65]}, "list_of_orders": [{"order": "the ground state's order (spins opposed in none of the Ti1–Ti2 pairs at 2.80 Å, all of the Ti1–Ti1 pairs at 3.82 Å and all of the Ti2–Ti2 pairs at 3.85 Å)", "energy_meV_per_magnetic_atom": -5.9}, {"order": "parallel spins", "energy_meV_per_magnetic_atom": 0}, {"order": "spins opposed in 1/4 of the Ti1–Ti2 pairs at 2.80 Å, all of the Ti1–Ti1 pairs at 3.82 Å and half of the Ti2–Ti2 pairs at 3.85 Å", "energy_meV_per_magnetic_atom": 8.9}, {"order": "spins opposed in all of the Ti1–Ti2 pairs at 2.80 Å, all of the Ti1–Ti1 pairs at 3.82 Å and all of the Ti2–Ti2 pairs at 3.85 Å (0.4 μB on Ti)", "energy_meV_per_magnetic_atom": 29}]}, "structure": {"cell": {"a": 3.965, "b": 7.731, "c": 11.926}, "sites": [["Ti", "4g", 0, 0.2529, 0], ["Ti", "8l", 0, 0.2487, 0.3346], ["Pd", "2b", 0, 0.5, 0.5], ["Pd", "4i", 0, 0, 0.1677], ["Pd", "4j", 0.5, 0, 0.3372], ["Cu", "2c", 0.5, 0.5, 0]], "relaxed_in": "r²SCAN", "starting_structure": "a calculated one from the Alexandria database"}, "ground_state": {"method": "r²SCAN", "program": "dft", "energy_above_hull_meV_per_atom": 47}, "notes_on_the_results": {"notes": ["By their coarse meshes of k-points, the list's energies can be several meV off.", "Spins are parallel out to 2.83 Å, and opposed in all of the Ti1–Ti1 pairs at 3.82 Å and in all of the Ti2–Ti2 pairs at 3.85 Å. The spins form alternating (010) layers, 3.9 Å apart.", "This is the lowest state found from 27 collinear starts. The list's distances and energies, per Ti, are from rougher runs with fewer k-points, on the structure relaxed from parallel spins. With the full k-points, and relaxed only where that promised a gain, this state lies 6.3 meV per Ti below parallel spins. Relaxing this order promised next to no gain, so its structure is the one to which the parallel start relaxed. The list leaves out further states, from +9.8 up."]}}